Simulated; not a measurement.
{"formula": "Y2TiO5", "space_group": "Pnma", "property": "doping limits", "method": {"name": "r²SCAN supercells of the charged native defects, at one k-point, corrected for their size, and set against HSE06's band edges", "program": "VASP 6.6.1, with our DFT code for the band edges and the permittivity, and pydefect 0.10.1 for the correction", "known_error": "Where two crystals' limits differed by 0.75 eV or more, the one with the lower value had reached the higher measured carrier density in 26 of 26 p-type pairs, mostly against three oxides, and 36 of 47 n-type ones, and in wide gaps the limits can be too hopeful by 0.7 eV or more."}, "notes": ["The limits are from vacancies of Y, Ti and O; interstitial Y, Ti and O; the antisites O on Y, O on Ti, Y on O, Ti on O, Ti on Y and Y on Ti. Of the sites of O, only three were calculated. Net charges are in brackets, with any spin. With its electrons paired, each is taken at its usual charges, or, if it has none, at growing charges of both signs, up to one that is too great for it, and beyond 4 only as far as its ions' full charges lead. Unpaired electrons are tried where one of those states has a level for them. A listed state needn't be the defect's stable one anywhere in the gap, and at a high charge may include carriers that the host traps beside it. The supercell has 96 atoms, and its images lie 10.3 Å apart. There, at one mean-value k-point, away from Γ, VASP relaxed 127 defect structures with PBEsol, and then, with r²SCAN, each defect's best at each charge that it held. A relaxation stops, often at its first step in the second functional, once it is predicted to gain under 4 meV more in the first or 8 meV in the second, and that gain is counted. One that runs out of steps may have up to 50 meV left. The size correction (after Kumagai and Oba) uses a static permittivity of 12.9 to 17.0 by axis.", "A limit is the Fermi level at which the first of these native defects costs nothing, and says nothing of whether a dopant dissolves or is shallow.", "Aligned by the mean electrostatic potential, HSE06's valence-band top lies 0.74 eV below r²SCAN's, and its conduction-band bottom 0.60 eV above r²SCAN's, whose gap is 3.85 eV with the supercell's settings. HSE06 can make a gap this wide too narrow, and both limits too hopeful. In our tests the limits were up to 0.7 eV too hopeful in main-group oxides and nitrides, and the gaps fell shortest in salts, while those of titanates and a tantalate were about right. The chemical potentials are bounded by the crystal's competing phases, calculated in our DFT code with r²SCAN at 0 K, and by O₂ at 1000 K and 1 bar, with free energies from CODATA and the NIST-JANAF tables. Any lower form of its own formula is ignored.", "The remaining notes are on the crystal's structure and ground state.", "In a wide-gap oxide of Ti, V, Nb, Ta, Mo or W, the gap in r²SCAN is typically 0 to 15% below the measured edge of absorption, by our tests."], "caution": "Some of these results are doubtful; see the notes after them.", "values": {"host_band_gap_eV": 5.19, "p_type_limit_above_valence_band_eV": 1.34, "n_type_limit_below_conduction_band_eV": -0.01, "growth_for_these_limits": "the best for each doping", "are_only_lower_bounds": true}, "structure": {"cell": {"a": 10.34, "b": 3.687, "c": 11.242}, "sites": [["Y", "4c", 0.1158, 0.25, 0.2232], ["Y", "4c", 0.1363, 0.25, 0.5563], ["Ti", "4c", 0.1735, 0.25, 0.8809], ["O", "4c", 0.0063, 0.25, 0.846], ["O", "4c", 0.2248, 0.25, 0.0429], ["O", "4c", 0.256, 0.25, 0.7299], ["O", "4c", 0.2653, 0.25, 0.3836], ["O", "4c", 0.4944, 0.25, 0.1052]], "relaxed_in": "r²SCAN", "starting_structure": "a calculated one from the Materials Project"}, "ground_state": {"method": "r²SCAN", "program": "our DFT code", "energy_above_hull_meV_per_atom": 0, "magnetic_order": "none"}, "notes_on_the_results": {"notes": ["p-type limit: 1.34 eV, counted from the valence-band top into the gap. With the Fermi level there, the O vacancy (2+) costs nothing. This is in the growth that favours p-type doping most, with chemical potentials, counted from the elements at 0 K, of −8.03 eV for Y, −8.38 eV for Ti and −1.10 eV for O, in equilibrium with O₂ gas at 1000 K and 1 bar and solid Y₂O₃ from the Materials Project.", "In that growth, with the Fermi level at the valence-band top, the formation energies, in the order in which the donors would pin it, are −2.67 eV for the O vacancy (2+), −3.34 eV for interstitial Ti (4+), −2.32 eV for interstitial Y (3+), −3.84 eV for Y on O (5+), −3.50 eV for Ti on O (6+), −0.75 eV for Ti on Y (2+, spin 1/2), −1.85 eV for Ti on O (5+, spin 1/2), −0.80 eV for interstitial Ti (3+, spin 1/2), −0.87 eV for Y on O (4+, spin 1/2), −0.08 eV for Ti on Y (+), 0.86 eV for Ti on O (4+), 1.33 eV for interstitial Y (2+, spin 1/2), 2.25 eV for Y on O (3+), 0.93 eV for the O vacancy (+, spin 1/2), 3.67 eV for Ti on O (3+, spin 1/2), 5.43 eV for O on Y (2+, spin 3/2), 5.83 eV for Y on O (2+, spin 1/2), 7.31 eV for Ti on O (2+, spin 1), 7.67 eV for O on Ti (2+), 6.13 eV for O on Y (+, spin 1), 6.28 eV for O on Ti (+, spin 1/2), 9.91 eV for Y on O (+) and 11.36 eV for Ti on O (+, spin 1/2). Where a defect costs more at a greater charge, by these energies it never takes that charge with the Fermi level in the gap. Around the O vacancy (2+), its 2 nearest Ti (at first 1.95 Å away) move about 0.2 Å outwards, and its 2 nearest Y (at first 2.37 Å away) move about 0.25 Å outwards.", "n-type limit: −0.01 eV, counted from the conduction-band bottom into the gap, and so inside the band. Only with the Fermi level there would interstitial O (2−) cost nothing. In a gap this wide, the error in that edge leaves it open whether n-type doping is hindered. This is in the growth that favours n-type doping most, with chemical potentials, counted from the elements at 0 K, of −2.22 eV for Y, −0.64 eV for Ti and −4.97 eV for O, in equilibrium with solid Y₂O₃ from the Materials Project and solid TiO from the Materials Project.", "In that growth, with the Fermi level at the conduction-band bottom, the formation energies, in the order in which the acceptors would pin it, are 0.02 eV for interstitial O (2−), 1.70 eV for O on Y (5−), 1.03 eV for the Y vacancy (3−), 1.69 eV for the Ti vacancy (4−), 0.47 eV for Y on Ti (−), 4.31 eV for O on Y (4−, spin 1/2), 4.35 eV for the Ti vacancy (3−, spin 1/2), 7.02 eV for O on Ti (4−), 3.61 eV for Ti on O (2−), 6.45 eV for O on Y (3−), 4.61 eV for the Y vacancy (2−, spin 1/2), 9.32 eV for O on Ti (3−, spin 1/2), 3.44 eV for interstitial O (−, spin 1/2), 3.97 eV for Ti on O (−, spin 1/2), 9.63 eV for O on Y (2−, spin 1/2), 5.95 eV for Y on O (−), 12.04 eV for O on Ti (2−), 13.20 eV for O on Y (−) and 15.04 eV for O on Ti (−, spin 1/2). For O on Ti (6−) there is only a rough estimate from PBEsol, by which it would pin the Fermi level later. Interstitial O (2−) has 2 Ti at 1.95 Å, 1 Y at 2.21 Å and 1 O at 2.35 Å.", "O on Y (3+), O on Ti (4+) and O on Ti (3+) are left out, since each doesn't hold that charge here, and takes electrons from the valence band or from distant atoms. Y on O (3−), Y on O (2−), Ti on O (4−) and Ti on O (3−) are left out, since each doesn't hold that charge here, and gives electrons to the conduction band or to distant atoms. Whether a defect holds a charge was tested only in PBEsol or r²SCAN, so a state that is left out might be held with the Fermi level between r²SCAN's band edge and HSE06's. The n-type limit lies beyond r²SCAN's own band edge, so such a state could pin the Fermi level sooner. A hole or an electron in a wide orbital that is made of a band's own states is taken to move with that band's edge from r²SCAN to HSE06. The formation energies above include that change, which is 1.48 eV for O on Ti (2+).", "A self-trapped electron in the perfect crystal, which isn't counted here, costs nothing with the Fermi level 0.62 eV below the conduction-band bottom, so by this method it pins the Fermi level there first."]}, "run_times": {"this_property": ["Our DFT code, r²SCAN single point (32 atoms, 24 k-points): 18 s on 4 vCPUs (AMD EPYC).", "Our DFT code, HSE06 single point with band energies (32 atoms, 12 k-points, bands at 3 k-points): 1.8 min on 16 vCPUs (AMD EPYC).", "Our DFT code, r²SCAN single point with band energies (32 atoms, 48 k-points, bands at 4 k-points): 40 s on 4 vCPUs (AMD EPYC).", "Our DFT code, r²SCAN DFPT Γ-point phonons, permittivity and Born charges with their ground state (32 atoms, 24 k-points, further k-points of its own for the field's response): 83 s on 16 vCPUs (AMD EPYC).", "pydefect, finite-size charge corrections, 174 runs: 2 to 4 s each on 4 vCPUs, summing to 7.7 min.", "Its runs, timed or not, include those on the perfect crystal, and any on an element, but not those behind its hull of competing phases."]}}